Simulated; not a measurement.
{"formula": "Fe2Al3Si", "space_group": "Fd-3m", "property": "magnetic ordering temperature, exchange couplings and magnons", "method": {"name": "r²SCAN linear response, with a classical Monte Carlo", "program": "The DFT code and UppASD 6.0.2"}, "notes": ["The spins are turned slightly, with all the electrons free to relax, and the energy is mapped on E = −Σ J e·e over pairs of unit vectors, so a positive J favours parallel spins.", "The Curie–Weiss temperature is much rougher than an ordering temperature, and can have the wrong sign where couplings compete.", "A coupling's neighbours are the number of such pairs that an atom of its first site has, on average.", "The remaining notes are on the crystal's structure and ground state.", "r²SCAN puts the magnetic metals Cr, Fe and Co too low in energy beside many of their compounds, so one that has been made can seem unstable, most of all where that element is among its competing phases.", "r²SCAN can give a metal moments that are too large, or that the real one lacks, and can choose the wrong order."], "caution": "Some of these results are doubtful; see the notes after them.", "values": {"neel_temperature_K": 392, "mean_field_temperature_K": 588, "curie_weiss_temperature_K": -783, "model_keeps_the_order": true, "magnon_bandwidth_meV": 322, "fastest_magnon_speed_km_per_s": 110, "mean_spins_with_what_they_induce_μB": {"Fe": 0.99}, "chief_couplings": [{"pair": "Fe–Fe", "distance_Å": 2.72, "neighbours": 3, "spins": "parallel", "J_meV": -7.6}, {"pair": "Fe–Fe", "distance_Å": 3.87, "neighbours": 6, "spins": "opposed", "J_meV": -32.7}, {"pair": "Fe–Fe", "distance_Å": 4.73, "neighbours": 3, "spins": "opposed", "J_meV": 7.0}, {"pair": "Fe–Fe", "distance_Å": 5.97, "neighbours": 6, "spins": "opposed", "J_meV": -3.3}, {"pair": "Fe–Fe", "distance_Å": 7.2, "neighbours": 6, "spins": "opposed", "J_meV": 4.8}, {"pair": "Fe–Fe", "distance_Å": 7.58, "neighbours": 6, "spins": "parallel", "J_meV": -1.9}, {"pair": "Fe–Fe", "distance_Å": 7.58, "neighbours": 6, "spins": "parallel", "J_meV": -0.4}]}, "structure": {"origin_choice": 2, "cell": {"a": 10.727}, "sites": [["Fe", "32e", 0.2148, 0.2148, 0.2148], ["Al", "48f", 0.4232, 0.125, 0.125], ["Si", "16c", 0, 0, 0]], "relaxed_in": "r²SCAN", "starting_structure": "a calculated one from the Materials Project"}, "ground_state": {"method": "r²SCAN", "program": "dft", "energy_above_hull_meV_per_atom": 8, "magnetic_order": "antiferromagnetic"}, "notes_on_the_results": {"notes": ["The state that began with all its spins parallel has lost its moments, and lies 39 meV per spin above this order in r²SCAN, which is far less than parallel spins do in the model. So its spins don't follow the model, and none of these values can be relied on.", "In this calculation it is a metal.", "All of one atom's couplings add up to: Fe +152 meV. In such a sum each counts as positive where it favours this order. The model fades them out between 12 and 24 Å, and each sum is of the faded ones, though the chief couplings are given whole. In the model, parallel spins lie 177 meV per spin above this order, with the structure held.", "In the model this order is stable against every small turn, so no spiral, canting or other order lies lower.", "Moments this small change their size as they turn, which the model leaves out, so the temperatures may be wrong by a factor of two or more. Couplings that oppose this order cancel 44% of those that favour it. The Monte Carlo's figure is sensitive to errors in that share.", "The magnons are from linear spin-wave theory without anisotropy. The higher magnons would be broadened by the electrons' spin flips. The model holds these small moments at a fixed size, so its magnons may be far off.", "The response is on a k-mesh of 343 points, with a smearing of 0.1 eV.", "A metal's distant couplings converge slowly. In our test on 142 metals of up to 16 atoms, by the force theorem, a k-mesh 1.5 times as fine, with the couplings faded out by 36 Å, changed the mean-field temperature by a median 1%. It changed those stiffnesses and magnon speeds that we would give as values by a median 3%, and one in ten by over 14%, and it reversed the order's stability against small turns in 9 of the metals."]}, "run_times": {"this_property": ["r²SCAN single point (24 atoms, 4×4×4 k-mesh, spin-polarised, light settings): 39 s on 4 vCPUs (AMD EPYC).", "r²SCAN single point with exchange couplings (24 atoms, 7×7×7 k-mesh, spin-polarised): 8.0 min on 16 vCPUs (Intel Xeon).", "UppASD, classical Heisenberg Monte Carlo temperature scan with the model's ground state and spin waves (8 spins and 6,064 couplings per cell, supercells of some thousands of spins): 6.7 min on 4 vCPUs (Intel Xeon).", "Together these used 2.6 vCPU-hours."]}}